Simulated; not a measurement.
{"formula": "Mg4AgZn", "space_group": "I422", "property": "optical response and colour of a metal", "method": {"name": "r²SCAN", "program": "dft", "known_error": "In our tests on 21 metals, its reflectance near 633 nm missed the measured one by 4 percentage points in the median, but by 19 to 28 in copper, TiN and AuAl₂, and in an earlier test by 38 in VN."}, "notes": ["The spectrum is that of independent particles, without local fields or spin–orbit coupling. The free electrons' damping isn't calculated, but taken as 0.1 eV. The transitions between bands are smeared by 0.1 eV, and their lifetimes, which would smooth peaks and dips, are left out.", "A reflectance is a flat surface's at normal incidence, and the colour is that of its mirror reflection in daylight. They and ε are means over polarisations. The film is free-standing and has that mean ε, and the sunlight is AM1.5G. The sphere is far smaller than the wavelength, and a value for a range is a mean over photon energy.", "The lowest plasmon is taken as the first energy at which ε₁ rises through zero with an ε₂ under 2, or under 5 if that zero is sharp. The strongest peak of energy loss can lie far higher. Over 8 eV ε₁ often grazes zero, so the plasmon can be many eV wide, and another zero could have counted. Its energy hasn't been tested against measurement."], "structure": {"cell": {"a": 6.698, "c": 5.32}, "sites": [["Mg", "8j", 0.1623, 0.6623, 0.25], ["Ag", "2a", 0, 0, 0], ["Zn", "2b", 0, 0, 0.5]], "relaxed_in": "r²SCAN", "starting_structure": "a calculated one from the Alexandria database"}, "values": {"unscreened_plasma_energy_of_free_electrons_eV": 6.74, "least_unscreened_plasma_energy_over_polarisations_eV": 6.38, "polarisation_of_plasmon_and_onset": "none, as they are those of the mean ε", "lowest_plasmon_eV": 10.45, "interband_onset_eV": null, "reflectance_percent": {"450 nm": 82, "550 nm": 83, "633 nm": 87, "650 nm": 88}, "permittivity_at_633_nm": {"ε1": -27, "ε2": 11}, "interband_ε2": {"0.5 eV": 111, "0.75 eV": 77, "1 eV": 88, "1.25 eV": 41, "1.5 eV": 23, "2 eV": 9.8, "3 eV": 4.8, "5 eV": 1.0}, "plasmonic_quality_−ε1/ε2_at_633_nm": 2.5, "colour_CIELAB": {"L*": 93, "a*": 2, "b*": 1, "C*": 2}, "sunlight_absorbed_by_an_opaque_piece_percent": 15, "daylight_through_a_10_nm_film_percent": 25, "width_of_hyperbolic_range_eV": 0.0, "absorption_of_a_small_sphere_in_water_um2_per_um3": {"400 to 700 nm": 8.9, "700 to 1350 nm": 1.4}, "mean_interband_ε2_from_800_to_2500_nm": 66}, "ground_state": {"method": "r²SCAN", "program": "dft", "energy_above_hull_meV_per_atom": 22, "magnetic_order": "none"}, "notes_on_the_results": {"notes": ["The free electrons' plasma energy is 6.74 eV (6.9 across c and 6.4 along c). With the transitions between bands, the lowest plasmon lies at 10.45 eV, where the mean ε₁ rises through zero and ε₂, with the free electrons' part, is 0.50.", "Up to 8 eV, the mean ε₂ of the transitions between bands has a local peak of 1.3 at 6.1 eV. It is already over 1 at 0.3 eV, the lowest energy that is looked at, so no onset is given. A clear window, in which it stays under 1 just above the plasmon, is looked for only where the plasmon lies under 5 eV.", "At 633 nm, depending on the polarisation, it reflects 88% across c and 86% along c, a contrast of 3 points by the unrounded values.", "The absorption of a small sphere of it in water has no strong, clear peak between 0.5 and 5 eV, but rises to 491 μm² per μm³ by 5 eV. The sphere's plasmon needs ε₁ near −3.5 and a small ε₂."]}, "run_times": {"this_property": ["r²SCAN single point with independent-particle optics (6 atoms, 8×8×8 k-mesh, 35 empty bands): 13 min on 4 vCPUs (AMD EPYC)."]}}